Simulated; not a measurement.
{"material": "amorphous SiO₂/largely crystalline HfO₂ with an oxide layer of 75% Pm and 25% Eu", "family": "dipole layers between amorphous silica and largely crystalline hafnia", "design": {"dopant": "Eu", "codopant": "Pm", "share": 75}, "added_cations_1e14_per_cm2": {"Eu": 1.81, "Pm": 5.44}, "method": "Learned potentials made this structure. NEP89 quenched the two films, and PET-MAD relaxed them, and then, with every mass set to 25 u, melted the middle of the stack at 5000 K, held it at 3200 K for 4.5 ps, cooled it to 1400 K in 9 ps and then to 100 K, and relaxed it. r²SCAN in VASP at 420 eV (PAW, Γ point, dipole correction) then relaxed it for up to 12 steps, towards 0.12 eV/Å. Atoms tagged 0 stayed where the potentials put them, and those tagged 2 moved as one body. A threshold shift is the vacuum step of a blank, which is the same stack with a layer of HfO₂, less this stack's. The learned potential is poor for open 4f shells, so it melted Y in place of Eu, and only the DFT relaxation tells the two apart. There Eu is trivalent, with its 4f electrons held in the core, so their levels are left out of the gap. The learned potential is poor for open 4f shells, so it melted La in place of Pm, and only the DFT relaxation tells the two apart. There Pm is trivalent, with its 4f electrons held in the core, so their levels are left out of the gap. Our DFT code has no PAW file of Eu, Gd or Yb with 4f in the core, so VASP calculated these cells. The undoped ones are our DFT code's.", "check_against_measurements": "This method missed its check: for six elements, differences between mean shifts were 0.32 V off, where 0.25 was allowed and predicting no change gives 0.44. That supports a large change's direction, and not its size. The other quantities are unchecked. No measured shift was compared for Eu. No measured shift was compared for Pm.", "limits": "There is no silicon channel, gate metal or fixed charge, and the layer was put at the interface by hand. The potentials have no explicit long-range electrostatics. PET-MAD's energies favour large dipoles more than r²SCAN's do, so it probably exaggerates differences between layers. The slab's free faces can set its gap. The melt's height is fixed by an assumed volume for each oxide, which the added thickness mostly repeats.", "note": "This is one small glass. Its step scatters from glass to glass by 0.6 to 1.2 V, depending on the layer, so only the mean of many is a prediction. A state's shares are of its weight inside VASP's PAW spheres, and another division would give other shares.", "caution": "Some of these results are doubtful; see the notes after them.", "zero_of_the_shifts": "The blank only adds HfO₂ to HfO₂, which should shift nothing, yet its vacuum step lies 0.26 ± 0.05 V from that of the stack with no layer, for an unknown cause. So the zero of these shifts is unsure by about that much, and those from the blank were mostly more negative than the measured ones.", "threshold_shift_of_all_cells_V": {"mean": -0.5, "standard_error": 0.063, "cells": 128, "mean_from_the_stack_with_no_layer": -0.236}, "r2SCAN": {"vacuum_step_hafnia_less_silica_eV": -1.279, "slab_gap_eV": 3.96, "highest_filled_state_shares": {"O": 0.91, "Si": 0.0, "Hf": 0.05, "Pm": 0.04, "Eu": 0.0}, "lowest_empty_state_shares": {"O": 0.14, "Si": 0.0, "Hf": 0.84, "Pm": 0.01, "Eu": 0.01}, "threshold_shift_V": -0.292, "largest_force_left_eV_per_angstrom": 0.172, "dopants": {"Eu": {"effective_coordination_number": 6.39, "oxygen_bond_angstrom": 2.387, "share_of_its_oxygens_on_Si": 0.23, "share_of_its_oxygens_on_Hf": 0.62}, "Pm": {"effective_coordination_number": 5.4, "oxygen_bond_angstrom": 2.373, "share_of_its_oxygens_on_Si": 0.3, "share_of_its_oxygens_on_Hf": 0.57}}, "Si_O_Si_bridges": 45, "oxygens_on_one_Si": 6, "O_O_bonds": 0}, "structure_from_the_learned_potentials": {"cell_angstrom": [10.5, 10.5, 29.0], "elements": "O Si Si O O Si Si O O Si O O O O O O Si Si O O O O O Si O O O O O Si O O Si Si Si O O O O O Si O Si O O Si O Si O O O O O O Si Si Si O Si O Si O O O O O Si Si Si O O O O O O O Hf O O Hf Hf O Hf O Hf O O Hf O O O Hf O O Hf O Hf O O Hf O O O O Hf O O O Hf Hf O O O Hf O Hf O Hf O O O Hf O Hf O Hf O O O Hf O O Hf O O Hf O Hf O O O Hf O O Pm Eu Eu Pm O Pm O Pm O Pm O O Pm O O O O O O O", "tags": "01110110100100100000110011110000010110001101001101000110001101001101100012212112121121211212222111121122221221122221211121122112121112212211212211111111111111111111", "positions_angstrom": [[3.617, 1.126, 7.245], [1.324, 5.703, 12.06], [6.969, 0.456, 11.22], [7.499, 0.559, 9.682], [2.63, 7.328, 5.418], [7.263, 5.951, 11.644], [9.64, 1.62, 11.622], [6.095, 4.151, 5.655], [6.054, 6.619, 10.754], [1.507, 3.139, 6.041], [9.418, 0.23, 5.872], [1.921, 8.313, 9.824], [2.141, 4.634, 5.802], [0.182, 6.115, 5.864], [5.738, 2.945, 10.112], [10.441, 2.784, 5.708], [6.279, 2.517, 5.845], [1.749, 6.162, 6.194], [7.219, 9.412, 6.724], [8.988, 1.961, 7.795], [2.021, 9.433, 12.259], [7.985, 1.612, 11.946], [2.459, 2.173, 5.144], [8.832, 9.543, 6.824], [3.909, 2.668, 12.282], [4.26, 8.47, 10.912], [8.465, 5.44, 10.66], [0.017, 6.17, 12.942], [9.32, 8.074, 6.428], [2.61, 7.685, 8.514], [4.846, 8.746, 6.185], [6.202, 2.205, 7.444], [6.778, 5.261, 6.646], [9.607, 7.422, 12.46], [9.443, 6.507, 6.8], [10.19, 0.113, 11.865], [5.387, 0.764, 11.285], [1.699, 2.822, 7.636], [9.465, 6.393, 8.431], [7.808, 2.2, 5.394], [0.619, 9.912, 12.958], [6.652, 4.85, 12.619], [3.26, 8.761, 5.961], [9.839, 7.627, 10.856], [5.09, 1.649, 5.129], [9.194, 1.832, 6.17], [9.855, 1.692, 10.028], [2.666, 8.341, 11.26], [9.324, 9.931, 8.323], [0.655, 5.442, 10.546], [3.969, 6.852, 8.827], [2.619, 8.9, 7.439], [6.53, 4.688, 8.145], [10.223, 2.714, 12.598], [4.507, 2.097, 10.914], [3.077, 2.262, 8.272], [6.088, 8.315, 7.091], [6.265, 6.781, 6.601], [9.775, 6.195, 10.018], [2.446, 6.908, 11.966], [3.602, 1.123, 5.614], [3.258, 1.724, 9.831], [8.343, 5.433, 6.301], [1.749, 6.509, 7.802], [7.23, 9.6, 12.005], [10.097, 8.66, 13.423], [5.746, 3.326, 8.522], [8.923, 0.879, 8.98], [5.11, 7.553, 9.832], [5.972, 8.356, 8.724], [3.092, 10.142, 5.111], [4.138, 3.494, 8.372], [10.487, 3.211, 15.236], [0.262, 7.797, 21.865], [0.311, 9.548, 23.82], [1.09, 9.592, 20.085], [1.676, 9.546, 22.345], [0.991, 9.414, 16.463], [6.78, 9.507, 20.116], [6.925, 2.539, 22.364], [0.112, 7.494, 19.864], [5.514, 0.794, 21.875], [5.329, 4.119, 19.73], [1.234, 1.146, 18.078], [9.517, 4.29, 23.456], [8.911, 6.239, 16.158], [8.369, 9.544, 23.885], [0.015, 4.368, 19.748], [1.453, 2.626, 20.156], [8.037, 4.289, 22.077], [8.143, 2.261, 16.406], [6.925, 6.04, 22.363], [3.112, 9.544, 23.88], [8.371, 6.044, 23.885], [1.676, 2.545, 22.343], [9.132, 0.623, 18.494], [5.332, 7.925, 19.659], [6.399, 8.102, 17.9], [9.387, 2.626, 20.015], [6.928, 9.541, 22.359], [3.791, 7.477, 18.396], [3.028, 2.666, 16.198], [5.555, 2.54, 23.836], [5.51, 4.289, 21.877], [1.675, 6.046, 22.345], [2.791, 7.797, 22.061], [1.213, 7.499, 18.168], [8.04, 7.791, 22.072], [9.515, 7.792, 23.455], [5.206, 0.765, 19.694], [9.323, 8.303, 18.478], [5.511, 7.785, 21.877], [8.37, 2.539, 23.889], [9.517, 0.793, 23.454], [5.556, 6.038, 23.836], [10.283, 7.884, 16.667], [0.26, 4.295, 21.864], [7.765, 9.562, 18.141], [8.603, 9.353, 16.21], [9.197, 4.15, 18.055], [0.312, 2.546, 23.821], [2.722, 2.616, 18.235], [1.236, 4.33, 17.942], [4.258, 4.294, 23.458], [5.555, 9.542, 23.826], [2.712, 5.992, 17.488], [3.931, 5.817, 15.977], [2.794, 0.794, 22.059], [4.102, 2.457, 19.862], [4.259, 7.793, 23.458], [3.736, 4.532, 18.518], [6.052, 6.031, 20.012], [0.159, 1.03, 19.798], [2.79, 4.298, 22.061], [0.311, 6.044, 23.822], [7.977, 2.529, 18.44], [0.265, 0.799, 21.863], [4.26, 0.792, 23.456], [3.894, 0.834, 17.987], [6.668, 2.5, 20.202], [8.042, 0.792, 22.069], [10.277, 4.72, 16.444], [3.113, 2.545, 23.872], [3.113, 6.047, 23.877], [5.412, 2.013, 16.202], [2.502, 9.496, 18.29], [4.775, 5.445, 13.96], [6.542, 5.98, 16.704], [6.535, 0.973, 14.519], [7.832, 3.004, 13.985], [6.026, 4.071, 15.1], [10.23, 0.89, 16.188], [1.45, 5.962, 20.262], [1.983, 2.63, 13.809], [8.027, 7.081, 12.655], [9.381, 5.984, 19.976], [7.054, 9.134, 14.168], [0.938, 0.44, 14.13], [2.173, 4.671, 12.916], [6.545, 0.795, 18.103], [1.048, 6.247, 16.086], [6.353, 3.792, 18.003], [5.963, 7.123, 14.672], [4.127, 9.578, 19.928]]}, "structure_after_r2SCAN": {"cell_angstrom": [10.5, 10.5, 29.0], "elements": "O Si Si O O Si Si O O Si O O O O O O Si Si O O O O O Si O O O O O Si O O Si Si Si O O O O O Si O Si O O Si O Si O O O O O O Si Si Si O Si O Si O O O O O Si Si Si O O O O O O O Hf O O Hf Hf O Hf O Hf O O Hf O O O Hf O O Hf O Hf O O Hf O O O O Hf O O O Hf Hf O O O Hf O Hf O Hf O O O Hf O Hf O Hf O O O Hf O O Hf O O Hf O Hf O O O Hf O O Pm Eu Eu Pm O Pm O Pm O Pm O O Pm O O O O O O O", "tags": "01110110100100100000110011110000010110001101001101000110001101001101100012212112121121211212222111121122221221122221211121122112121112212211212211111111111111111111", "positions_angstrom": [[3.617, 1.126, 7.245], [1.234, 5.441, 11.912], [6.797, 0.114, 11.019], [7.358, 0.466, 9.532], [2.63, 7.328, 5.418], [7.194, 5.701, 11.584], [9.488, 1.303, 11.657], [6.095, 4.151, 5.655], [6.018, 6.417, 10.679], [1.507, 3.139, 6.041], [9.418, 0.23, 5.872], [1.929, 8.237, 9.864], [2.141, 4.634, 5.802], [0.182, 6.115, 5.864], [5.781, 2.883, 10.081], [10.441, 2.784, 5.708], [6.279, 2.517, 5.845], [1.749, 6.162, 6.194], [7.219, 9.412, 6.724], [8.988, 1.961, 7.795], [1.989, 9.029, 12.386], [7.857, 1.048, 11.954], [2.459, 2.173, 5.144], [8.832, 9.543, 6.824], [4.134, 2.758, 12.26], [4.261, 8.279, 10.999], [8.408, 5.267, 10.579], [-0.01, 5.996, 12.823], [9.32, 8.074, 6.428], [2.61, 7.685, 8.514], [4.846, 8.746, 6.185], [6.202, 2.205, 7.444], [6.778, 5.261, 6.646], [9.504, 7.218, 12.413], [9.443, 6.507, 6.8], [10.288, -0.112, 11.769], [5.275, 0.64, 11.148], [1.699, 2.822, 7.636], [9.465, 6.393, 8.431], [7.808, 2.2, 5.394], [0.579, 9.63, 12.942], [6.586, 4.526, 12.461], [3.26, 8.761, 5.961], [9.752, 7.477, 10.83], [5.09, 1.649, 5.129], [9.194, 1.832, 6.17], [9.671, 1.59, 10.091], [2.67, 8.063, 11.29], [9.324, 9.931, 8.323], [0.577, 5.271, 10.41], [3.969, 6.852, 8.827], [2.619, 8.9, 7.439], [6.53, 4.688, 8.145], [9.904, 2.428, 12.672], [4.532, 2.07, 10.87], [3.077, 2.262, 8.272], [6.088, 8.315, 7.091], [6.265, 6.781, 6.601], [9.701, 6.062, 9.975], [2.485, 6.537, 11.832], [3.602, 1.123, 5.614], [3.237, 1.756, 9.838], [8.343, 5.433, 6.301], [1.749, 6.509, 7.802], [6.912, 9.154, 11.629], [9.971, 8.452, 13.376], [5.746, 3.326, 8.522], [8.822, 0.849, 8.948], [5.144, 7.483, 9.835], [5.972, 8.356, 8.724], [3.092, 10.142, 5.111], [4.138, 3.494, 8.372], [10.257, 2.623, 15.203], [-0.312, 7.321, 21.383], [-0.263, 9.072, 23.338], [0.53, 9.127, 19.616], [1.102, 9.071, 21.863], [0.364, 8.944, 16.06], [6.235, 9.046, 19.626], [6.351, 2.064, 21.882], [-0.435, 7.038, 19.386], [4.94, 0.319, 21.393], [4.803, 3.67, 19.257], [0.69, 0.732, 17.604], [8.943, 3.815, 22.974], [8.319, 5.751, 15.776], [7.795, 9.068, 23.403], [-0.55, 3.916, 19.322], [0.908, 2.138, 19.71], [7.463, 3.814, 21.595], [7.694, 1.888, 15.926], [6.351, 5.565, 21.881], [2.538, 9.069, 23.398], [7.797, 5.568, 23.403], [1.102, 2.07, 21.86], [8.597, 0.148, 18.002], [4.802, 7.443, 19.174], [5.876, 7.597, 17.436], [8.849, 2.127, 19.562], [6.354, 9.066, 21.877], [3.257, 6.983, 17.937], [2.637, 2.356, 15.871], [4.981, 2.064, 23.354], [4.936, 3.814, 21.395], [1.101, 5.571, 21.863], [2.217, 7.321, 21.579], [0.659, 7.002, 17.7], [7.466, 7.316, 21.59], [8.941, 7.317, 22.973], [4.681, 0.296, 19.228], [8.774, 7.864, 18.011], [4.937, 7.31, 21.395], [7.796, 2.064, 23.407], [8.943, 0.317, 22.972], [4.982, 5.562, 23.354], [9.717, 7.385, 16.213], [-0.314, 3.819, 21.382], [7.21, 9.079, 17.643], [8.002, 8.897, 15.718], [8.619, 3.695, 17.697], [-0.262, 2.07, 23.339], [2.194, 2.191, 17.871], [0.688, 3.897, 17.572], [3.684, 3.818, 22.976], [4.981, 9.066, 23.344], [2.18, 5.511, 17.022], [3.405, 5.365, 15.523], [2.22, 0.318, 21.577], [3.583, 2.003, 19.427], [3.685, 7.317, 22.976], [3.187, 4.102, 18.125], [5.517, 5.563, 19.579], [-0.388, 0.559, 19.318], [2.216, 3.823, 21.579], [-0.263, 5.568, 23.34], [7.447, 2.059, 18.006], [-0.309, 0.324, 21.381], [3.686, 0.317, 22.974], [3.382, 0.427, 17.544], [6.136, 2.027, 19.738], [7.468, 0.316, 21.587], [9.694, 4.223, 16.119], [2.539, 2.069, 23.39], [2.539, 5.571, 23.395], [4.884, 1.602, 15.899], [1.967, 9.027, 17.788], [4.277, 4.894, 13.399], [5.957, 5.558, 16.149], [5.886, 0.473, 14.236], [7.125, 2.489, 13.707], [5.495, 3.603, 14.784], [9.696, 0.408, 15.825], [0.88, 5.504, 19.811], [1.522, 2.396, 13.849], [7.936, 6.824, 12.628], [8.835, 5.54, 19.515], [6.479, 8.721, 13.804], [0.868, 0.184, 14.097], [1.974, 4.276, 12.684], [6.028, 0.346, 17.626], [0.457, 5.727, 15.685], [5.815, 3.31, 17.547], [5.5, 6.729, 14.248], [3.623, 9.11, 19.442]]}, "notes_on_the_results": {"known_limit": "Where our DFT code holds a lanthanide's 4f shell in the core, it uses pslibrary's PAW files with an added f projector. That projector was set by agreement with VASP, so a repeat in VASP isn't wholly independent. "}, "run_times": ["melt and quench of 2 cells with the learned potential PET-MAD, 64 runs (164 atoms): 1,916 to 7,999 s each on 4 vCPUs (AMD EPYC, Intel Xeon).", "r²SCAN relaxation in VASP, 128 runs (164 atoms): 861 to 7,116 s each on 16 vCPUs (AMD EPYC, Intel Xeon).", "HSE06 single point in VASP, 4 runs (164 atoms): 1,146 to 2,007 s each on 16 vCPUs (AMD EPYC)."]}